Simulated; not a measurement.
{"formula": "LaTa3O9", "space_group": "P2_1/m", "property": "electric field gradients and quadrupole couplings", "method": {"name": "r²SCAN", "program": "dft", "known_error": "In our tests on 74 crystals, 83 quadrupole couplings of various elements lay typically 10% from the measured ones, and within 25% four times in five, though small ones can be far off."}, "notes": ["The gradients are for atoms at rest. Vzz is the tensor's principal value of largest size. A coupling is the size of eQVzz/h, for the isotope's tabulated quadrupole moment Q (Stone, IAEA, INDC(NDS)-0833, 2021). A site's number counts its element's sites in the structure's order.", "Spin–orbit coupling is left out, which can move the gradients at and beside Ta. In our tests it moved some heavy elements' by next to nothing, and Bi's in Bi₂Se₃ by over half.", "The remaining notes are on the crystal's structure and ground state.", "In a wide-gap oxide of Ti, V, Nb, Ta, Mo or W, the gap in r²SCAN is typically 0 to 15% below the measured edge of absorption, by our tests."], "caution": "Some of these results are doubtful; see the notes after them.", "values": {"sites": {"La": {"Vzz_1e21_V_per_m2": 16.1, "asymmetry": 0.11, "Vzz_axis": "along c", "isotope": "139La", "quadrupole_coupling_size_MHz": 80.3, "highest_NQR_line_MHz": 17.2}, "Ta1": {"Vzz_1e21_V_per_m2": -23.8, "asymmetry": 0.44, "isotope": "181Ta", "quadrupole_coupling_size_MHz": 1826, "highest_NQR_line_MHz": 383}, "Ta2": {"Vzz_1e21_V_per_m2": 13.3, "asymmetry": 0.79, "isotope": "181Ta", "quadrupole_coupling_size_MHz": 1023, "highest_NQR_line_MHz": 204}, "O1": {"Vzz_1e21_V_per_m2": -0.77, "asymmetry": 0.9, "isotope": "17O", "quadrupole_coupling_size_MHz": 0.474, "highest_NQR_line_MHz": 0.128}, "O2": {"Vzz_1e21_V_per_m2": 2.02, "asymmetry": 0.64, "isotope": "17O", "quadrupole_coupling_size_MHz": 1.25, "highest_NQR_line_MHz": 0.351}, "O3": {"Vzz_1e21_V_per_m2": -2.75, "asymmetry": 0.76, "isotope": "17O", "quadrupole_coupling_size_MHz": 1.7, "highest_NQR_line_MHz": 0.468}, "O4": {"Vzz_1e21_V_per_m2": 2.82, "asymmetry": 0.86, "isotope": "17O", "quadrupole_coupling_size_MHz": 1.74, "highest_NQR_line_MHz": 0.472}, "O5": {"Vzz_1e21_V_per_m2": -1.41, "asymmetry": 0.45, "isotope": "17O", "quadrupole_coupling_size_MHz": 0.876, "highest_NQR_line_MHz": 0.253}, "O6": {"Vzz_1e21_V_per_m2": -1.49, "asymmetry": 0.56, "isotope": "17O", "quadrupole_coupling_size_MHz": 0.921, "highest_NQR_line_MHz": 0.262}}}, "structure": {"cell": {"a": 5.489, "b": 7.6, "c": 8.212, "beta": 92.32}, "sites": [["La", "2e", 0.0332, 0.25, 0.4348], ["Ta", "2a", 0, 0, 0], ["Ta", "4f", 0.4751, 0.0068, 0.6999], ["O", "2e", 0.0785, 0.25, 0.9875], ["O", "2e", 0.3637, 0.25, 0.6641], ["O", "2e", 0.449, 0.25, 0.3121], ["O", "4f", 0.1595, 0.5504, 0.7888], ["O", "4f", 0.27, 0.535, 0.4682], ["O", "4f", 0.3126, 0.5449, 0.1237]], "relaxed_in": "r²SCAN", "starting_structure": "a calculated one from the Alexandria database"}, "ground_state": {"method": "r²SCAN", "program": "dft", "energy_above_hull_meV_per_atom": 0, "magnetic_order": "none"}, "notes_on_the_results": {"notes": ["Where the asymmetry is near 1, Vzz's sign and axis say little."]}, "run_times": {"this_property": ["r²SCAN single point with electric field gradients (26 atoms, 112 k-points): 15 s on 16 vCPUs (AMD EPYC)."]}}